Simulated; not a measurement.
{"formula": "LaRuGa4", "space_group": "Cmcm", "property": "relaxed structure and formation energy", "method": {"name": "r²SCAN", "program": "dft", "known_error": "On alloys and other crystals with few anions or none in our tests, it missed measured formation enthalpies by 0.05 eV per atom and volumes by 1.5% on average. Its competing phases and elements may have used any of our builds. Put on one zero, their energies agreed within 0.13 meV per atom in nine of ten, but about one magnetic run in fifty ended in another state."}, "notes": ["A learned potential took the relaxation's first steps, and DFT finished it. No distortion of lower symmetry was looked for, except any that an order of spins or orbitals brings, so the crystal may be unstable against one.", "The hull is built from a list of measured and predicted phases of these elements, in the same method. Most of those were relaxed by a learned potential and then loosely by DFT, which in a few left the potential's cell as it was.", "In our tests the cohesive energies of 22 transition metals missed by 0.4 eV per atom on average, and a compound carries its elements' errors in proportion.", "The states at the Fermi level are averaged over about 0.1 eV.", "A label such as Ga1 counts that element's sites, in the structure's order.", "The formation energy is relative to double hcp La, hcp Ru and α-Ga."], "structure": {"cell": {"a": 4.242, "b": 16.325, "c": 6.632}, "sites": [["La", "4c", 0, 0.3851, 0.25], ["Ru", "4c", 0, 0.7244, 0.25], ["Ga", "4a", 0, 0, 0], ["Ga", "4c", 0, 0.5743, 0.25], ["Ga", "8f", 0, 0.1859, 0.0546]], "relaxed_in": "r²SCAN", "before_relaxation": {"source": "a calculated one from the Alexandria database", "space_group": "Cmcm", "cell": {"a": 4.291, "b": 16.372, "c": 6.627}, "sites": [["La", "4c", 0, 0.3846, 0.25], ["Ru", "4c", 0, 0.7243, 0.25], ["Ga", "4a", 0, 0, 0], ["Ga", "4c", 0, 0.5726, 0.25], ["Ga", "8f", 0, 0.1833, 0.0526]]}}, "values": {"formation_energy_eV_per_atom": -0.525, "energy_above_hull_meV_per_atom": 105, "cohesive_energy_eV_per_atom": 4.12, "band_gap_eV": 0.0, "states_at_fermi_level_per_eV_per_atom": 0.44, "unenhanced_sommerfeld_coefficient_mJ_per_K2_per_mol_of_atoms": 1.04, "density_g_per_cm3": 7.5, "volume_Å3_per_atom": 19.14, "magnetic_order": "none", "dimensions_of_bonding": 3, "is_polar": false, "nearest_neighbours_Å": {"Ru–Ga": 2.45, "Ga–Ga": 2.59, "La–Ga": 3.09}, "neighbours": {"La": "13 Ga at 3.09 to 3.50 Å and 2 Ru at 3.37 Å", "Ru": "7 Ga (1 at 2.45, 2 at 2.49 and 4 at 2.56 Å) and 2 La at 3.37 Å", "Ga1": "8 Ga (4 at 2.95, 2 at 3.06 and 2 at 3.32 Å) and 4 La at 3.28 Å [cuboctahedron]", "Ga2": "1 Ru at 2.45 Å, 8 Ga (4 at 2.95 and 4 at 3.08 Å) and 3 La (1 at 3.09 and 2 at 3.38 Å) [distorted cuboctahedron]", "Ga3": "3 Ru (1 at 2.49 and 2 at 2.56 Å), 6 Ga (1 at 2.59 and 5 at 3.06 to 3.08 Å) and 3 La (2 at 3.15 and 1 at 3.50 Å)"}, "lowest_mixture_of_other_formulas": [{"formula": "LaGa2", "space_group": "P6/mmm", "share_of_atoms": 0.5, "formation_energy_eV_per_atom": -0.819, "structure_is_from": "the Materials Project"}, {"formula": "RuGa2", "space_group": "Fddd", "share_of_atoms": 0.5, "formation_energy_eV_per_atom": -0.439, "structure_is_from": "the Materials Project"}], "energy_above_that_mixture_meV_per_atom": 105}, "notes_on_the_results": {"notes": ["Another structure of this formula, one from Alexandria in space group Pmma, lies 56 meV per atom below the crystal. That structure has a formation energy of −0.581 eV per atom and 19.0 Å³ per atom, and is listed with 12 atoms in its primitive cell. On its own mesh of k-points, that structure's gap is zero in r²SCAN.", "No lower state came from starting with parallel or opposed spins."]}, "run_times": {"relaxation_and_ground_state": ["The learned potential PET-MAD, first guess at the structure, which DFT may not use (12 atoms): 9 s on 4 vCPUs (Intel Xeon).", "r²SCAN single point, 9 runs (12 atoms): from 22 s (200 k-points, light settings) to 70 s (162 k-points, spin-polarised, light settings) on 4 vCPUs (Intel Xeon), summing to 6.5 min.", "r²SCAN single point, 4 runs (24 atoms, spin-polarised, light settings): from 16 s to 31 s (both of those: 100 k-points) on 16 vCPUs (Intel Xeon), summing to 1.7 min.", "r²SCAN relaxation (12 atoms, 162 k-points, 6 steps): 21 s on 16 vCPUs (Intel Xeon).", "r²SCAN single point with band energies (12 atoms, 200 k-points, bands at 186 k-points): 22 s on 16 vCPUs (Intel Xeon).", "Together these used 65 vCPU-minutes."]}}